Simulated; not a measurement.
{"formula": "BaSrOTe", "space_group": "Cmcm", "property": "relaxed structure and formation energy", "method": {"name": "r²SCAN+rVV10", "program": "dft"}, "notes": ["A learned potential took the relaxation's first steps, and DFT finished it. No distortion of lower symmetry was looked for, except any that an order of spins or orbitals brings, so the crystal may be unstable against one.", "The values with spin–orbit coupling rest on a further run, with no atom moved. All the others leave it out.", "The hull is built from a list of measured and predicted phases of these elements, in the same method. Most of those were relaxed by a learned potential and then loosely by DFT, which in a few left the potential's cell as it was.", "Our list of phases has no other structure of this formula, so none was compared.", "The gap in r²SCAN+rVV10 is typically 20 to 30% too narrow, by our tests."], "structure": {"cell": {"a": 4.481, "b": 14.942, "c": 7.255}, "sites": [["Ba", "4c", 0, 0.3135, 0.25], ["Sr", "4a", 0, 0, 0], ["O", "4c", 0, 0.894, 0.25], ["Te", "4c", 0, 0.6205, 0.25]], "relaxed_in": "r²SCAN+rVV10", "before_relaxation": {"source": "a calculated one from the Open Quantum Materials Database", "space_group": "Cmcm", "cell": {"a": 4.508, "b": 15.092, "c": 7.303}, "sites": [["Ba", "4c", 0, 0.3126, 0.25], ["Sr", "4a", 0, 0, 0], ["O", "4c", 0, 0.8948, 0.25], ["Te", "4c", 0, 0.6205, 0.25]]}}, "values": {"formation_energy_eV_per_atom": -2.482, "energy_above_hull_meV_per_atom": 96, "cohesive_energy_eV_per_atom": 4.86, "band_gap_eV": 2.55, "gap_is_direct": true, "least_direct_gap_eV": 2.55, "density_g_per_cm3": 5.04, "volume_Å3_per_atom": 30.36, "magnetic_order": "none", "formation_energy_with_spin_orbit_eV_per_atom": -2.479, "band_gap_with_spin_orbit_eV": 2.45, "least_direct_gap_with_spin_orbit_eV": 2.45, "dimensions_of_bonding": 3, "is_polar": false, "nearest_neighbours_Å": {"Sr–O": 2.41, "Ba–O": 2.54, "Sr–Te": 3.4}, "neighbours": {"Ba": "2 O at 2.54 Å (123° apart) and 4 Te (2 at 3.65 and 2 at 3.76 Å)", "Sr": "2 O at 2.41 Å (180° apart) and 4 Te at 3.40 Å [SrO₂Te₄ octahedron, angles 82 to 98°]", "O": "2 Sr at 2.41 Å and 2 Ba at 2.54 Å", "Te": "4 Sr at 3.40 Å and 4 Ba (2 at 3.65 and 2 at 3.76 Å)"}, "shortest_distances_of_other_pairs_Å": {"Sr–Sr": 3.63}, "lowest_mixture_of_other_formulas": [{"formula": "BaTe", "space_group": "Fm-3m", "share_of_atoms": 0.5, "formation_energy_eV_per_atom": -2.114, "structure_is_from": "the Materials Project"}, {"formula": "SrO", "space_group": "Fm-3m", "share_of_atoms": 0.5, "formation_energy_eV_per_atom": -3.043, "structure_is_from": "the Materials Project"}], "energy_above_that_mixture_meV_per_atom": 96}, "notes_on_the_results": {"notes": ["Through its 2 O and 4 Te, Ba shares edges with 6 Ba and 6 Sr, and corners with 2 Ba (Ba–Te–Ba 150°) and 8 Sr. Through its 2 O and 4 Te, Sr shares faces with 2 Sr, edges with 6 Ba and 2 Sr, and corners with 8 Ba and 4 Sr (Sr–Te–Sr 116°).", "The formation energy is relative to bcc Ba, fcc Sr (ferromagnetic in r²SCAN+rVV10, unlike the real metal; the moments lower that metal by about 8 meV per Sr atom), O₂ molecules and trigonal Te.", "No moments survive from a start with parallel spins.", "The band gap is direct, at Γ."], "on_the_method": {"known_error": "On compounds with a large volume per atom in our tests, it missed measured formation enthalpies by 0.06 eV per atom and volumes by 1.7% on average. Its competing phases and elements may have used any of our builds. Put on one zero, their energies agreed within 0.13 meV per atom in nine of ten, but about one magnetic run in fifty ended in another state."}}, "run_times": {"relaxation_and_ground_state": ["The learned potential PET-MAD, first guess at the structure, which DFT may not use (8 atoms): 12 s on 4 vCPUs (AMD EPYC).", "r²SCAN+rVV10 single point, 3 runs (8 atoms): from 7 s (24 k-points) to 14 s (160 k-points) on 4 vCPUs (AMD EPYC), summing to 35 s.", "r²SCAN+rVV10 relaxation (8 atoms, 48 k-points, 6 steps): 17 s on 4 vCPUs (AMD EPYC).", "r²SCAN+rVV10 single point with band energies, 2 runs (8 atoms, 48 k-points): 9 s (bands at 9 k-points) and 19 s (bands at 70 k-points) on 4 vCPUs (AMD EPYC).", "r²SCAN+rVV10+SOC single point with band energies (8 atoms, 24 k-points, bands at 8 k-points): 8 s on 16 vCPUs (AMD EPYC).", "Together these used 8.3 vCPU-minutes."]}}